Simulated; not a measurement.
{"formula": "Cu2O", "space_group": "Pn-3m", "property": "core-level shift in X-ray photoemission", "of": {"line": "O 1s", "reference": "IrO₂, in space group 136"}, "method": {"name": "r²SCAN without spin–orbit coupling, with a core electron taken out of one atom in a supercell of 48 atoms, and the valence electrons relaxed (ΔSCF). Our own script subtracts the reference crystal's result", "program": "VASP 6.6.1, with our DFT code and pydefect 0.10.1 for a charged supercell's images", "known_error": "In our tests on 16 lines of oxides with a gap, 11 shifts were 0.4 to 1.5 eV above the measured ones, by 1.1 on average, and the others, which were Ti's and those of the narrow-gap Bi₂O₂Se, were up to 0.8 below them."}, "notes": ["The hole leaves the supercell charged. The screening part includes a correction of +0.29 eV for its periodic images, with the electrons' permittivity of 8.3 that our DFT code gives in r²SCAN.", "Counted from the valence band's top, as the known error's measurements of such crystals are too, a shift tells as much of that top as of the atom's charge. Counted from the Fermi level, as most spectra are, the line would lie higher by up to that top's real distance from the conduction band. The top is r²SCAN's, whose error differs between kinds of state, so a small shift between two crystals with unlike tops may be the functional's.", "A positive shift is a higher binding energy than the reference's. The initial-state part is from the level's depth in the ground state, and the screening part is positive where the hole is screened less well than in the reference. Satellites, vibrations and surfaces are left out.", "The level's depth is from the crystal's own cell, and the screening part from two runs of the supercell with the same settings, with the hole and without. There the hole's atom is a species of its own, and the others may have softer PAW files.", "The reference was calculated at its measured structure.", "The remaining notes are on the crystal's structure and ground state.", "r²SCAN binds monovalent Cu in oxides too weakly against divalent Cu and the metal, by about 0.1 eV for each Cu atom in our test against measurement. So it makes Cu₂O unstable against CuO and Cu, though the real one is stable.", "r²SCAN puts Cu's and Ag's filled d levels too high, so such a compound's gap is typically 0.8 to 1.5 eV too narrow, and can close."], "structure": {"origin_choice": 2, "cell": {"a": 4.246}, "sites": [["Cu", "4b", 0, 0, 0], ["O", "2a", 0.25, 0.25, 0.25]], "relaxed_in": "r²SCAN", "starting_structure": "a measured one from the Crystallography Open Database"}, "values": {"binding_energy_from_the_valence_band_top_eV": 530.92, "binding_energy_shift_eV": 0.92, "initial_state_part_eV": 0.1, "screening_part_eV": 0.82, "counted_from": "the valence band's top", "reference_counted_from": "the Fermi level"}, "ground_state": {"method": "r²SCAN", "program": "our DFT code", "energy_above_hull_meV_per_atom": 27, "magnetic_order": "none"}, "run_times": {"this_property": ["Our DFT code, r²SCAN DFPT permittivity and Born charges with their ground state (6 atoms, 500 k-points, 500-point k-mesh for the density and further k-points of its own for the field's response): 26 s on 4 vCPUs (AMD EPYC).", "pydefect, image-charge correction: 1 s on 4 vCPUs (Intel Xeon).", "Its runs, timed or not, include those on its reference."]}}